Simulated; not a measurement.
{"layers_of": "OH", "formula": "HO", "series": "Only the coverage changes.", "face": "Ni(111)", "about": "Part of a network of reactions for the thermal atomic layer deposition of Ni on itself. The slab was cut from the crystal at rev-vdW-DF2's lattice (a = 3.497 Å), and is 6.1 Å thick, with its lowest 50% of atoms held. It's a magnet in rev-vdW-DF2, with up to 0.7 μB on an atom, and the learned potentials that proposed its structures take no spin. In rev-vdW-DF2's tests of this slab with Cl, CO and an adatom, a finer k-mesh than the energies' moved an energy of adsorption by up to 0.01 eV (0.8%), a wider cell (where the site was the same) by 0.007 eV (0.4%), and more held layers by 0.01 eV (0.6%), where the percentages are of those energies' mean size. r²SCAN+rVV10 makes the clean slab a stronger magnet than rev-vdW-DF2 does (0.81 μB an atom against 0.65), and can stand apart on it: counted from CH₄ and H₂, it puts a C atom 0.48 eV higher, against at most 0.13 on the pure metals without spin.", "method": "Plane-wave PAW DFT in our DFT code. rev-vdW-DF2 made the structures and vibrations, from starts that learned potentials proposed, and r²SCAN+rVV10, optB88-vdW and RPBE are single points on those structures. optB88-vdW is close kin to rev-vdW-DF2, so their agreement shows little. RPBE has no dispersion, so it binds large fragments too weakly, to the slab and to each other. A star marks what is adsorbed. Energies are electronic, with no zero-point energy unless they say so. PET-MAD ran with D3 dispersion. The slab is Ni64, with its lowest 32 atoms held, in a cell of 0.85 nm² by 22.5 Å, with a dipole correction. Its k-mesh is 2×2 shifted for structures and 3×3 shifted for energies, which are extrapolated from a Gaussian smearing of 0.2 eV. Each energy had a search for lower electronic states. rev-vdW-DF2's also tested for a magnet, and the other methods have spin only where it found one. Each layer is the lowest that was found with every copy whole and touching the slab, and with no atom of the slab over about 1.8 Å from its site. It has to repeat with the cell, so an order that doesn't fit is missed. Copies may not come within bonding distance, of about 1.25 single bonds, except by metal, Si or B atoms, or as bare P. Nothing here tests a layer against breaking up, or against a compound of the film.", "known_errors": ["Against 9 binding energies of H, O and small molecules on Ru, Rh and Ir, derived from measurements, the mean absolute error was 0.33 eV (29% of the mean size) in rev-vdW-DF2, 0.49 (43%) in r²SCAN+rVV10, 0.33 (29%) in optB88-vdW and 0.29 (25%) in RPBE. In rev-vdW-DF2, all of them were too strong. RPBE's error is mostly that of NH₃ and two alkanes, which it binds too weakly or not at all. In rev-vdW-DF2, 7 differences between them of over 0.2 eV (0.61 on average) were 25% off, and 100% had the right sign. So rev-vdW-DF2 missed our pass mark (0.2 eV and 25%, with differences under 50% off and 85% right in sign). Trends between faces are barely tested. No measured case had a halogen, a precursor or a large ligand, or was on Mo or a compound.", "Against the 7 densest layers seen in vacuum on Ru and Rh, the mean absolute error was 0.10 of a layer (17% of the mean size) in rev-vdW-DF2, 0.14 (23%) in r²SCAN+rVV10, 0.10 (17%) in optB88-vdW and 0.08 (14%) in RPBE. Ours end where one more molecule binds by under 30 kT, partly at assumed temperatures, and Cl's and Br's were 56% and 31% too dense in rev-vdW-DF2, though slow sticking may limit the measured ones. Against 2 measured falls of binding with coverage on Ru, the mean absolute error was 0.18 eV (41% of the mean size) in rev-vdW-DF2, 0.15 (34%) in r²SCAN+rVV10, 0.18 (40%) in optB88-vdW and 0.07 (16%) in RPBE. So rev-vdW-DF2 met our pass mark (20% in the layers, and 0.2 eV and 50% in the falls). No measured case was of a large ligand, or on Mo or a compound.", "For 42 random fragments and faces, a search twice as long from another seed differed by 0.010 eV a copy on average over 216 counts (4% of their mean change with coverage), and 0.24 at worst, where no atom of the slab had moved by over 0.8 Å. Where one had, it was 0.037 eV a copy on average over 69 counts (11% of their mean change with coverage), and 0.23 at worst.", "In 54 random cases with no spin in the narrower cells, VASP's r²SCAN+rVV10 gave the changes in a copy's mean energy with coverage within 0.011 eV of this program's on average (2.4% of their mean size), and 0.05 eV at worst."], "search": "At each count the learned potential PET-MAD began 64 to 96 relaxations, of ordered and random arrangements and of changes to the lowest. Another learned potential also ranked the lowest, with short anneals. DFT relaxed up to 4 of each count, and a lower one may exist.", "reaction": "H2O(g) → OH* + 0.5 H2(g)", "how_to_read": "A further copy's energy is the mean for those added since the row before. Structures have z from the clean slab's highest atom. Distances between copies leave out H. Only the last listed copy vibrates, with everything else still, and it needn't be a typical one.", "clean_face_in_rev-vdW-DF2": {"sides_Å": [[9.89, 0.0], [-4.95, 8.57]], "repeats_of_its_smallest_cell": 16, "work_function_eV": 5.33, "highest_atoms_Å": "Ni 1.24 0.71 -2.00; Ni 0.00 2.85 -2.00; Ni -1.23 5.00 -2.00; Ni -2.47 7.14 -2.00; Ni 3.71 0.71 -2.00; Ni 2.48 2.85 -2.00; Ni 1.24 4.99 -2.00; Ni 0.00 7.14 -2.00; Ni 6.18 0.71 -2.00; Ni 4.95 2.85 -2.00; Ni 3.71 4.99 -2.00; Ni 2.48 7.14 -2.00; Ni 8.66 0.71 -2.00; Ni 7.42 2.85 -2.00; Ni 6.18 4.99 -2.00; Ni 4.95 7.14 -2.00; Ni 0.00 0.00 0.00; Ni -1.23 2.14 0.00; Ni -2.47 4.28 0.00; Ni -3.71 6.42 0.00; Ni 2.47 0.00 0.00; Ni 1.24 2.14 0.00; Ni 0.00 4.28 0.00; Ni -1.23 6.42 0.00; Ni 4.95 0.00 0.00; Ni 3.71 2.14 0.00; Ni 2.47 4.28 0.00; Ni 1.24 6.42 0.00; Ni 7.42 0.00 0.00; Ni 6.18 2.14 0.00; Ni 4.95 4.28 0.00; Ni 3.71 6.42 0.00"}, "layers": [{"copies": 1, "per_nm²": 1.2, "each_further_copy_eV": {"rev-vdW-DF2": -0.37, "r²SCAN+rVV10": -0.72, "optB88-vdW": -0.42, "RPBE": 0.16, "range": "0.88 eV, 211% of their mean size (0.35 eV without RPBE)", "signs": "differ, but only by RPBE's"}, "in_rev-vdW-DF2": {"copies_by_their_bonds": {"O to 3 Ni": 1}, "bonds_to_the_slab_Å": {"O–Ni": "1.96"}, "mean_bader_charge_e": -0.53, "work_function_eV": 4.78, "moment_of_the_cell_μB": {"clean": 41.45, "with_it": 41.68}, "largest_move_of_a_slab_atom_Å": 0.1, "the_last_copy's_wavenumbers_cm-1": "273 275 405 512 513 3640", "structure_Å": "O 6.18 3.57 1.33; H 6.17 3.57 2.30"}}, {"copies": 4, "per_nm²": 4.7, "each_further_copy_eV": {"rev-vdW-DF2": -0.23, "r²SCAN+rVV10": -0.78, "optB88-vdW": -0.29, "RPBE": 0.28, "range": "1.06 eV, 268% of their mean size (0.55 eV without RPBE)", "signs": "differ, but only by RPBE's"}, "mean_of_all_copies_eV": {"rev-vdW-DF2": -0.27, "r²SCAN+rVV10": -0.76, "optB88-vdW": -0.32, "RPBE": 0.25}, "in_rev-vdW-DF2": {"copies_by_their_bonds": {"O to 3 Ni": 4}, "bonds_to_the_slab_Å": {"O–Ni": "1.96"}, "to_the_nearest_other_copy_Å": "4.95", "mean_bader_charge_e": -0.56, "work_function_eV": 3.29, "moment_of_the_cell_μB": {"clean": 41.45, "with_it": 42.52}, "largest_move_of_a_slab_atom_Å": 0.08, "the_last_copy's_wavenumbers_cm-1": "257 260 394 453 453 3630", "structure_Å": "O 0.01 1.42 1.36; H 0.00 1.43 2.33; O 2.48 5.71 1.36; H 2.47 5.71 2.33; O -2.47 5.71 1.36; H -2.47 5.71 2.33; O 4.95 1.42 1.36; H 4.95 1.43 2.33"}}, {"copies": 6, "per_nm²": 7.1, "each_further_copy_eV": {"rev-vdW-DF2": -0.11, "r²SCAN+rVV10": -0.16, "optB88-vdW": -0.18, "RPBE": 0.29, "range": "0.47 eV, 254% of their mean size (0.07 eV without RPBE)", "signs": "differ, but only by RPBE's"}, "mean_of_all_copies_eV": {"rev-vdW-DF2": -0.22, "r²SCAN+rVV10": -0.56, "optB88-vdW": -0.27, "RPBE": 0.26}, "in_rev-vdW-DF2": {"copies_by_their_bonds": {"O to 2 Ni": 5, "O to 3 Ni": 1}, "bonds_to_the_slab_Å": {"O–Ni": "1.94 to 1.97"}, "to_the_nearest_other_copy_Å": "2.78 to 4.03", "mean_bader_charge_e": -0.52, "work_function_eV": 4.35, "moment_of_the_cell_μB": {"clean": 41.45, "with_it": 43.17}, "largest_move_of_a_slab_atom_Å": 0.13, "the_last_copy_is_bonded": "O to 2 Ni", "the_last_copy's_wavenumbers_cm-1": "161 271 404 674 725 3445", "structure_Å": "O 0.35 5.44 1.56; H -0.41 5.84 2.02; O 2.00 3.20 1.57; H 1.31 3.74 2.02; O 3.72 -0.14 1.57; H 3.68 0.65 2.14; O 4.37 5.28 1.62; H 3.64 4.82 2.07; O 7.42 1.41 1.34; H 7.45 1.41 2.31; O -2.76 5.55 1.48; H -3.54 5.35 2.04"}}, {"copies": 8, "per_nm²": 9.4, "each_further_copy_eV": {"rev-vdW-DF2": -0.02, "r²SCAN+rVV10": -0.31, "optB88-vdW": -0.07, "RPBE": 0.52, "range": "0.83 eV, 361% of their mean size (0.29 eV without RPBE)", "signs": "differ, but only by RPBE's"}, "mean_of_all_copies_eV": {"rev-vdW-DF2": -0.17, "r²SCAN+rVV10": -0.5, "optB88-vdW": -0.22, "RPBE": 0.33}, "in_rev-vdW-DF2": {"copies_by_their_bonds": {"O to 2 Ni": 7, "O to 3 Ni": 1}, "bonds_to_the_slab_Å": {"O–Ni": "1.92 to 2.09"}, "to_the_nearest_other_copy_Å": "2.59 to 3.17", "mean_bader_charge_e": -0.51, "work_function_eV": 4.72, "moment_of_the_cell_μB": {"clean": 41.45, "with_it": 44.16}, "largest_move_of_a_slab_atom_Å": 0.3, "the_last_copy_is_bonded": "O to 2 Ni", "the_last_copy's_wavenumbers_cm-1": "238 265 416 734 866 3352", "structure_Å": "O -0.61 5.32 1.56; H 0.11 5.73 2.07; O 5.55 5.31 1.59; H 6.23 4.74 2.01; O 9.07 0.99 1.55; H 9.94 1.16 1.99; O 4.37 1.46 1.66; H 5.15 1.92 2.04; O 6.89 3.00 1.62; H 7.64 2.50 2.01; O 1.81 1.08 1.57; H 2.65 1.34 2.01; O 1.34 7.80 1.34; H 1.74 7.73 2.22; O 2.91 5.46 1.54; H 3.75 5.21 1.99"}}, {"copies": 10, "per_nm²": 11.8, "mean_of_all_copies_eV": {"rev-vdW-DF2": -0.06, "r²SCAN+rVV10": -0.43, "optB88-vdW": -0.12, "RPBE": 0.44}, "in_rev-vdW-DF2": {"copies_by_their_bonds": {"O to 2 Ni": 8, "O to 3 Ni": 2}, "bonds_to_the_slab_Å": {"O–Ni": "1.91 to 2.02"}, "to_the_nearest_other_copy_Å": "2.53 to 2.83", "mean_bader_charge_e": -0.51, "work_function_eV": 4.51, "moment_of_the_cell_μB": {"clean": 41.45, "with_it": 45.58}, "largest_move_of_a_slab_atom_Å": 0.83, "the_last_copy_is_bonded": "O to 3 Ni", "the_last_copy's_wavenumbers_cm-1": "205 318 413 502 503 3622", "structure_Å": "O -1.02 3.15 1.55; H -0.41 2.48 1.97; O 3.11 0.47 1.80; H 3.88 -0.04 2.15; O 4.54 5.19 1.66; H 3.79 4.70 2.09; O 5.47 2.35 1.81; H 5.57 3.23 2.21; O 3.73 7.84 1.30; H 3.73 7.84 2.28; O 0.71 1.26 1.66; H 1.51 0.85 2.08; O 2.64 3.50 1.82; H 1.84 3.09 2.20; O 5.96 -0.16 1.61; H 5.95 0.74 2.03; O -2.80 5.61 1.47; H -3.66 5.44 1.94; O 0.05 5.76 1.29; H -0.15 5.72 2.24"}}, {"copies": 12, "per_nm²": 14.2, "mean_of_all_copies_eV": {"rev-vdW-DF2": 0.11, "r²SCAN+rVV10": -0.2, "optB88-vdW": 0.06, "RPBE": 0.64}, "in_rev-vdW-DF2": {"copies_by_their_bonds": {"O to 2 Ni": 9, "O to 1 Ni": 2, "O to 3 Ni": 1}, "bonds_to_the_slab_Å": {"O–Ni": "1.88 to 2.04"}, "to_the_nearest_other_copy_Å": "2.44 to 2.63", "mean_bader_charge_e": -0.47, "work_function_eV": 5.18, "moment_of_the_cell_μB": {"clean": 41.45, "with_it": 46.75}, "largest_move_of_a_slab_atom_Å": 0.22, "the_last_copy_is_bonded": "O to 2 Ni", "the_last_copy's_wavenumbers_cm-1": "287 397 442 820 977 3099", "structure_Å": "O -1.75 5.22 1.58; H -2.65 5.30 2.00; O -0.36 7.66 1.57; H -1.21 8.01 2.02; O 4.96 1.94 1.64; H 4.96 2.78 2.16; O 7.47 2.53 1.56; H 7.36 1.61 1.99; O 5.69 5.11 1.54; H 4.87 5.41 2.01; O -2.71 8.48 1.96; H -3.52 8.00 2.26; O 7.20 0.00 1.94; H 6.31 -0.32 2.22; O 4.51 7.46 1.69; H 3.66 7.86 2.07; O -0.01 1.50 1.20; H -0.04 1.60 2.17; O 0.73 5.17 1.52; H -0.11 5.38 2.00; O 2.41 2.46 1.60; H 2.35 1.54 2.02; O 3.17 5.10 1.55; H 2.27 5.19 1.96"}}, {"copies": 13, "per_nm²": 15.3, "each_further_copy_eV": {"rev-vdW-DF2": 1.73, "r²SCAN+rVV10": 1.01, "optB88-vdW": 1.66, "RPBE": 2.49, "range": "1.48 eV, 86% of their mean size (0.72 eV without RPBE)", "signs": "agree"}, "mean_of_all_copies_eV": {"rev-vdW-DF2": 0.23, "r²SCAN+rVV10": -0.11, "optB88-vdW": 0.18, "RPBE": 0.79}, "in_rev-vdW-DF2": {"copies_by_their_bonds": {"O to 2 Ni": 8, "O to 3 Ni": 3, "O to 1 Ni": 2}, "bonds_to_the_slab_Å": {"O–Ni": "1.87 to 2.14"}, "to_the_nearest_other_copy_Å": "2.51 to 2.68", "mean_bader_charge_e": -0.48, "work_function_eV": 4.97, "moment_of_the_cell_μB": {"clean": 41.45, "with_it": 47.67}, "largest_move_of_a_slab_atom_Å": 0.35, "the_last_copy_is_bonded": "O to 2 Ni", "the_last_copy's_wavenumbers_cm-1": "299 340 385 520 911 3366", "structure_Å": "O 7.40 2.63 1.62; H 7.40 1.70 2.05; O 5.02 7.71 2.17; H 4.24 8.09 2.61; O -2.47 7.47 1.46; H -3.23 7.75 2.06; O 1.13 4.01 1.68; H 1.20 4.87 2.16; O 7.39 0.12 2.05; H 6.46 -0.10 2.30; O -1.38 4.90 1.36; H -1.74 4.16 1.93; O 2.70 6.19 1.59; H 2.69 7.11 2.00; O 0.20 7.28 1.66; H -0.71 7.03 1.96; O 4.98 1.43 1.25; H 4.68 1.62 2.16; O 5.80 5.35 1.59; H 5.27 6.08 2.05; O 3.76 3.84 1.60; H 3.60 4.69 2.08; O -0.08 1.51 1.20; H 0.15 1.61 2.15; O 2.43 1.66 1.53; H 2.47 2.53 1.99"}}], "denser_layers": "With 14 copies PET-MAD's relaxations left no such layer: two copies came within bonding distance (64 starts). DFT didn't try that count. So the last row is where the search ended, and a real layer may saturate before or after it.", "lower_structures": ["In rev-vdW-DF2, with 12 in the cell, a start in which two copies came within bonding distance ended 1.01 eV a cell lower, so that layer is at best metastable.", "In rev-vdW-DF2, with 13 in the cell, a start in which two copies came within bonding distance ended 2.06 eV a cell lower, so that layer is at best metastable."], "whether_the_methods_agree_on_further_copies": {"margin_eV": 0.05, "on_each_member's_sign": {"agree": 1, "disagree": 4}, "on_each_pair's_order": {"agree": 7, "disagree": 2, "too_close_to_tell": 1}}, "doubts": ["Some of these results are doubtful; see the notes after them."], "notes_on_the_results": {"doubts": ["The layer of 4 changes the cell's moment by +1.1 μB in rev-vdW-DF2, but by -1.8 in r²SCAN+rVV10, so their magnetic states may differ.", "The layer of 6 changes the cell's moment by +1.7 μB in rev-vdW-DF2, but by -0.4 in r²SCAN+rVV10, so their magnetic states may differ.", "The layer of 8 changes the cell's moment by +2.7 μB in rev-vdW-DF2, but by +0.6 in r²SCAN+rVV10, so their magnetic states may differ.", "The layer of 12 changes the cell's moment by +5.3 μB in rev-vdW-DF2, but by +2.9 in r²SCAN+rVV10, so their magnetic states may differ.", "The layer of 13 changes the cell's moment by +6.2 μB in rev-vdW-DF2, but by +4.1 in r²SCAN+rVV10, so their magnetic states may differ.", "With 10 in the cell, atoms of the slab move by up to 0.8 Å, which the listed structures don't show. So those energies include a lifting of atoms or a rebuilding of the face, which wasn't searched for itself. They can lie several eV a cell above the lowest, so no further copy's energy is listed between such a row and the next."]}, "run_times": ["a search for a fragment's layers with the learned potential PET-MAD (96 atoms): 4,200 s on 16 vCPUs (AMD EPYC).", "anneals by molecular dynamics, and relaxations with a learned potential, and not DFT, 7 runs (66 to 90 atoms): 109 to 190 s each on one shared H100.", "relaxations with a learned potential, and not DFT, 7 runs (66 to 90 atoms): 1 to 4 s each on one shared H100.", "rev-vdW-DF2 relaxation of a slab in our DFT code, 29 runs (64 to 90 atoms): 73 to 518 s each on 16 vCPUs (AMD EPYC, Intel Xeon).", "rev-vdW-DF2 single point on a slab in our DFT code, with a search for lower electronic states, 9 runs (64 to 90 atoms): 143 to 329 s each on 16 vCPUs (AMD EPYC, Intel Xeon).", "r²SCAN+rVV10 single point on a slab in our DFT code, with a search for lower electronic states, 8 runs (64 to 90 atoms): 395 to 945 s each on 16 vCPUs (AMD EPYC, Intel Xeon).", "optB88-vdW single point on a slab in our DFT code, with a search for lower electronic states, 8 runs (64 to 90 atoms): 134 to 557 s each on 16 vCPUs (AMD EPYC, Intel Xeon).", "RPBE single point on a slab in our DFT code, with a search for lower electronic states, 8 runs (64 to 90 atoms): 141 to 543 s each on 16 vCPUs (AMD EPYC, Intel Xeon).", "rev-vdW-DF2 force constants of an adsorbate by finite differences in our DFT code, 7 runs (66 to 90 atoms): 266 to 608 s each on 16 vCPUs (AMD EPYC, Intel Xeon)."]}